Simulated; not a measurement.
{"formula": "VIr3", "space_group": "Pm-3m", "property": "orbital make-up of the electronic states", "method": {"name": "r²SCAN, with Löwdin's projections of the states", "program": "our DFT code", "known_error": "In our tests on 61 crystals, our DFT code and VASP agreed within 0.05 eV on a centre and 1 point on a share nine times in ten, but another choice of orbitals often changes a share by 10 to 60% of itself, and typically moves a centre by 0.1 eV, or by 0.3 for an early metal's d and 0.7 for a metal's p."}, "notes": ["Our DFT code projects the states on free atoms' orbitals, made orthogonal by Löwdin's method, and our own script averages over energy, so counts and shares are approximate.", "A shell's centre is the mean energy of the middle 80% of its filled states, over all its element's atoms, and its marks are the means around their 10% and 90% points. Its count includes its share of the bonds, so a formally empty shell has one too.", "Energies are from the Fermi level, and states are counted down to −12 eV, or −17 for V 3d. A shell may have gaps between its marks, so its centre is a mean and needn't be a level. Weight in a distant band can pull a mark far out, and the centre too.", "Densities of states are of both spins, and are converged to about 5%, except beside narrow peaks and in dips. Those at the Fermi level are averaged over about 0.1 eV, so beside a steep edge they take in its tail.", "The rest of the states lies in shells that aren't named, such as most elements' outer s, or in no orbital, as between the atoms. Most metals' empty p shells aren't projected on, so their neighbours' counts and shares take in part of that weight.", "These states are calculated without spin–orbit coupling, which would split Ir 5d.", "The remaining notes are on the crystal's structure and ground state.", "A real form can lie above another if it is made at high pressure or temperature. DFT can also misrank two forms, as r²SCAN puts rutile above anatase, and hcp Co above bcc."], "caution": "The crystal's structure or ground state is in some doubt; see the notes after the results.", "structure": {"cell": {"a": 3.809}, "sites": [["V", "1a", 0, 0, 0], ["Ir", "3c", 0, 0.5, 0.5]], "relaxed_in": "r²SCAN", "starting_structure": "a measured one from the Crystallography Open Database"}, "values": {"filled_shells": {"V 3d": {"electrons_per_atom": 3.8, "centre_eV": -2.78, "lower_mark_eV": -6.1, "upper_mark_eV": -0.8}, "Ir 5d": {"electrons_per_atom": 7.9, "centre_eV": -3.83, "lower_mark_eV": -6.5, "upper_mark_eV": -1.1}}, "states_at_the_fermi_level_per_eV_per_atom": 0.44, "mean_states_per_eV_per_atom_in_ranges_from_the_fermi_level": {"−1.5 to 0 eV": 0.84, "−0.3 to 0 eV": 0.47, "0 to 0.3 eV": 0.49, "0 to 1.5 eV": 1.14}, "shares_at_the_fermi_level_percent": {"Ir 5d": 58, "V 3d": 35, "the rest": 7}, "states_at_the_fermi_level_per_eV_per_atom_of_its_element": {"V 3d": 0.62, "Ir 5d": 0.35}}, "ground_state": {"method": "r²SCAN", "program": "our DFT code", "energy_above_hull_meV_per_atom": 19, "magnetic_order": "none"}, "notes_on_the_results": {"notes": ["Within 1.5 eV of the Fermi level the density of states, per eV and atom and averaged over about 0.1 eV, is highest (1.58) at +1.35 eV. Within 1.5 eV of the Fermi level it is lowest (0.44) at +0.05 eV.", "The remaining notes are on the crystal's structure and ground state.", "The crystal lies 19 meV per atom above another structure of this formula, one from the Materials Project in space group P6_3/mmc."]}, "run_times": {"this_property": ["Our DFT code, r²SCAN single point with density of states (4 atoms, 9×9×9 k-mesh, 17×17×17 k-mesh for the density of states): 6 s on 4 vCPUs (AMD EPYC)."]}}